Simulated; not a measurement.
{"formula": "NdGa6", "space_group": "P4/nbm", "property": "electric field gradients and quadrupole couplings", "method": {"name": "r²SCAN", "program": "our DFT code", "known_error": "In our tests on 74 crystals, 83 quadrupole couplings of various elements lay typically 10% from the measured ones, and within 25% four times in five, though small ones can be far off."}, "notes": ["The gradients are for atoms at rest. Vzz is the tensor's principal value of largest size. A coupling is the size of eQVzz/h, for the isotope's tabulated quadrupole moment Q (Stone, IAEA, INDC(NDS)-0833, 2021). A site's number counts its element's sites in the structure's order.", "In our tests on five metals of lanthanides with 4f in the core, each relaxed in both codes, our DFT code's and VASP's gradients at atoms other than the lanthanide and Pt differed by up to a quarter, and small ones and their asymmetries by more.", "Any hyperfine field from the 4f moments of Nd is left out.", "The remaining notes are on the crystal's structure and ground state.", "Nd is calculated as trivalent, with its 4f electrons held in the core, so their moment and levels are left out. Its PAW file is pslibrary's, regenerated with an added f projector that was set by agreement with VASP."], "caution": "Some of these results are doubtful; see the notes after them.", "values": {"sites": {"Nd": {"Vzz_1e21_V_per_m2": null}, "Ga1": {"Vzz_1e21_V_per_m2": -0.57, "asymmetry": 0.0, "Vzz_axis": "along c (towards a neighbouring Ga)", "isotope": "69Ga", "quadrupole_coupling_size_MHz": 2.37, "highest_NQR_line_MHz": 1.19}, "Ga2": {"Vzz_1e21_V_per_m2": -10.1, "asymmetry": 0.57, "Vzz_axis": "towards a neighbouring Ga", "isotope": "69Ga", "quadrupole_coupling_size_MHz": 41.7, "highest_NQR_line_MHz": 22.0}}}, "structure": {"origin_choice": 2, "cell": {"a": 6.017, "c": 7.597}, "sites": [["Nd", "2c", 0.75, 0.25, 0], ["Ga", "4g", 0.25, 0.25, 0.1611], ["Ga", "8m", 0.0443, 0.9557, 0.3458]], "relaxed_in": "r²SCAN", "starting_structure": "a calculated one from the Materials Project"}, "ground_state": {"method": "r²SCAN", "program": "our DFT code", "energy_above_hull_meV_per_atom": 0, "magnetic_order_without_4f_moments": "none"}, "notes_on_the_results": {"notes": ["In 10²¹ V/m², Vzz comes out as −2.91 (asymmetry 0.00) at Nd. That isn't given as a value, since the 4f electrons are frozen as a round shell, which leaves out their own gradient.", "At Ga1, a coarser mesh of k-points changes the gradient by 12%.", "By Löwdin's projections, Ga1's p orbital along the axis of Vzz holds 0.76 electrons, and the two across it 0.77 each on average; Ga2's p orbital along the axis of Vzz holds 0.78 electrons, and the two across it 0.58 each on average. These counts move charge from anions to cations, so they compare only between sites with like neighbours, and to about 0.03 electron. In our tests an imbalance of under 0.2 electron followed the gradient poorly."]}, "run_times": {"this_property": ["Our DFT code, r²SCAN single point with electric field gradients (14 atoms, 720 k-points): 19 s on 16 vCPUs (AMD EPYC).", "Our DFT code, r²SCAN single point with electric field gradients (14 atoms, 320 k-points): 30 s on 4 vCPUs (AMD EPYC).", "Our DFT code, r²SCAN single point (14 atoms, 320 k-points): 38 s on 4 vCPUs (AMD EPYC).", "Together these used 9.6 vCPU-minutes."]}}